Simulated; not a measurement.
{"conductor": "TiSi2 (C54)", "space_group": "Fddd", "boundary": "(113) twin boundary", "disorientation_deg": 69, "guest": "P in place of Si", "series": ["The resistance that guests add to the (113) twin boundary of TiSi2 (C54)", "The resistance that P adds to conductors' grain boundaries"], "method": "Landauer transmission at zero bias between two semi-infinite perfect crystals, from plane-wave PAW DFT in our DFT code, in r²SCAN, PBEsol and LAK (the meta-GGA of Lebeda, Aschebrock and Kümmel), all on one structure. The junction's potential comes from a slab of 128 atoms, with about 15 Å or more of each crystal, k-points that span 38 Å or more, a Gaussian smearing of 0.1 eV and no search for lower electronic states. Each crystal's potential comes from a bulk run of its own. The plane waves fade out smoothly around 360 eV in r²SCAN, 330 eV in PBEsol and 570 eV in LAK. The conductance per area, G, is averaged over the electrons' energies at 300 K, with the atoms at rest, and is summed over 876 inequivalent k-points in r²SCAN, which the program refined. With G₁ and G₂ the perfect crystals' ballistic conductances, the specific resistance is 1/G − (1/G₁ + 1/G₂)/2, a formula that takes the arriving electrons' directions to be randomised. 1 fΩ m² is 10⁻¹⁵ Ω m². Those sizes and methods are of the cell with 2.79 guests per nm². The clean boundary has the same cutoffs, in its own repeat.", "structure_found_by": "The clean boundary is flat, ordered and at 0 K. 7,218 trials on interatomic potentials, ranked by the learned potential PET-MAD, proposed its forms, at the crystal's own composition. r²SCAN relaxed the best in a periodic bicrystal, whose boundaries are about 14 Å apart, and this is the lowest that ended soundly, or the simplest that ties with it. It was then set between two perfect crystals at r²SCAN's lattice, which were held at the offset of that bicrystal's grains, and r²SCAN relaxed the 20 Å between them again, in a slab with about 7 Å or more of each. At 1.4 guests per nm², a learned potential proposed the guest's sites, r²SCAN relaxed 9 of them, and the lowest sound one was taken. Each denser cell starts from that site in a smaller repeat, with no new search, so it needn't be the lowest form at its coverage, and whether it would form wasn't calculated. Every cell was relaxed as a bicrystal with guests at one of its two boundaries, whose grains could part and slide, and then between perfect crystals as the clean one was. The guests are an ordered array, and not a random one. The dilute guest had no moment over 0.1 μB, so no cell has spin.", "tests": "On 15 ordered grain boundaries in 11 conductors, 25 Å of each crystal in the slab changed the resistance by at most 0.5%. Relaxing a region about 10 Å thicker around each of those boundaries changed its resistance by at most 2%. As a second code, SIESTA with TBtrans repeated 200 of our smaller ordered boundaries in PBEsol, on the same structures and by the same formula. Of those, 95 had a guest, and 183 were drawn at random. It gave no result on 2 more. Our DFT code's whole resistance differed from SIESTA's by a median 1.3%, and by at most 20%. In seven null tests, in which the guest was the host's own atom in a shaken supercell, the resistance came within 1.5% of the clean boundary's, and our margin for a real change is twice that. Without the refined run, what the guests add in the main method moved by a median 0.2% of the clean boundary's resistance, and by at most 3%, in 51 cells of 19 cases. A null test at copper's coherent twin was then 3.6% off, so without that run the margin is 7% at a boundary that reflects under a tenth.", "lab_check": "We found no usable measurement of what a known amount of an impurity adds to a boundary's resistance. On elemental metals' clean boundaries this method missed its lab check, as in earlier studies, since real polycrystals resisted up to several times as much.", "the_dilute_site": {"about": "In r²SCAN, PBEsol and RPBE, on r²SCAN's structures, scaled to each method's lattice, at a fixed length and at 0 K. A negative energy favours the boundary over the guest's lowest such site in the bulk. In 20 tests, twice the area moved such an energy by about 0.04 eV on average (3 to 6% of the mean size), and by 0.2 eV at most. The lab check above isn't of these energies.", "sort": "in place of Si", "distance_from_the_boundary's_plane_A": 0.76, "segregation_energy_eV": {"r²SCAN": -0.2, "PBEsol": -0.2, "RPBE": -0.19}}, "by_coverage": [{"guests_per_nm2": 1.4, "guests'_spacing_along_their_rows_and_between_those_A": [8.3, 8.6], "doubts": ["Some of these results are doubtful; see the notes after them."], "results": {"r²SCAN": {"specific_resistance_fOhm_m2": 1.79, "conductance_per_fOhm_m2": 0.2892, "perfect_crystal's_ballistic_conductance_per_fOhm_m2": 0.601, "percent_of_channels_reflected": 51.9, "program's_estimate_of_the_k_sum's_error_in_the_conductance_percent": 0.7}, "PBEsol": {"specific_resistance_fOhm_m2": 1.79, "conductance_per_fOhm_m2": 0.2897, "perfect_crystal's_ballistic_conductance_per_fOhm_m2": 0.601, "percent_of_channels_reflected": 51.8, "program's_estimate_of_the_k_sum's_error_in_the_conductance_percent": 0.7}, "LAK": {"specific_resistance_fOhm_m2": 1.78, "conductance_per_fOhm_m2": 0.2912, "perfect_crystal's_ballistic_conductance_per_fOhm_m2": 0.605, "percent_of_channels_reflected": 51.9, "program's_estimate_of_the_k_sum's_error_in_the_conductance_percent": 0.8}}, "clean_boundary's_specific_resistance_fOhm_m2": {"r²SCAN": 1.67, "PBEsol": 1.66, "LAK": 1.66}, "added_resistance_fOhm_m2": {"r²SCAN": 0.12, "PBEsol": 0.13, "LAK": 0.12}, "added_as_percent_of_the_clean": {"r²SCAN": 7, "PBEsol": 8, "LAK": 7}, "agreement": "All 3 methods with a value have it raise the resistance, by 7% to 8%.", "in_r²SCAN": {"guest's_neighbours_within_1.25_times_its_shortest_bonds_A": {"Ti": [2.41, 2.52, 2.56, 2.56, 2.57], "Si": [2.44, 2.54, 2.61, 2.99]}, "widening_over_the_clean_boundary_A": 0.0, "grains'_slide_from_the_start_A": 0.04, "largest_change_in_a_distance_under_3.5_A_from_the_start_A": 0.02, "guest's_Bader_charge_e": -1.48}, "notes_on_the_results": {"doubts": ["In r²SCAN and PBEsol and LAK this cell or the clean one lacks the second, refined self-consistent run, so their difference is less sure."]}}, {"guests_per_nm2": 2.79, "guests'_spacing_along_their_rows_and_between_those_A": [4.8, 7.5], "doubts": ["Some of these results are doubtful; see the notes after them."], "results": {"r²SCAN": {"specific_resistance_fOhm_m2": 1.96, "conductance_per_fOhm_m2": 0.2762, "perfect_crystal's_ballistic_conductance_per_fOhm_m2": 0.601, "percent_of_channels_reflected": 54.0, "program's_estimate_of_the_k_sum's_error_in_the_conductance_percent": 0.7}, "PBEsol": {"specific_resistance_fOhm_m2": 1.97, "conductance_per_fOhm_m2": 0.2754, "perfect_crystal's_ballistic_conductance_per_fOhm_m2": 0.6, "percent_of_channels_reflected": 54.1, "program's_estimate_of_the_k_sum's_error_in_the_conductance_percent": 0.7}, "LAK": {"specific_resistance_fOhm_m2": 1.94, "conductance_per_fOhm_m2": 0.2783, "perfect_crystal's_ballistic_conductance_per_fOhm_m2": 0.604, "percent_of_channels_reflected": 53.9, "program's_estimate_of_the_k_sum's_error_in_the_conductance_percent": 0.7}}, "clean_boundary's_specific_resistance_fOhm_m2": {"r²SCAN": 1.67, "PBEsol": 1.66, "LAK": 1.66}, "added_resistance_fOhm_m2": {"r²SCAN": 0.28, "PBEsol": 0.31, "LAK": 0.28}, "added_as_percent_of_the_clean": {"r²SCAN": 17, "PBEsol": 19, "LAK": 17}, "agreement": "All 3 methods with a value have it raise the resistance, by 17% to 19%.", "in_r²SCAN": {"guest's_neighbours_within_1.25_times_its_shortest_bonds_A": {"Ti": [2.4, 2.5, 2.55, 2.57, 2.61], "Si": [2.43, 2.59, 2.61]}, "widening_over_the_clean_boundary_A": 0.0, "grains'_slide_from_the_start_A": 0.15, "largest_change_in_a_distance_under_3.5_A_from_the_start_A": 0.11, "guest's_Bader_charge_e": -1.46}, "notes_on_the_results": {"doubts": ["In r²SCAN and PBEsol and LAK this cell or the clean one lacks the second, refined self-consistent run, so their difference is less sure."]}}], "the_boundary": {"about": "In r²SCAN, for the clean boundary in the periodic bicrystal. A bond joins unlike atoms within 3.47 Å. An atom is disturbed if its neighbours lie, as a root mean square, over a tenth of the shortest bond from their places in either grain.", "lattice_constants_A": [4.779, 8.228, 8.521], "energy_J_m2": 1.369, "excess_volume_A3_per_A2": 0.21, "repeat's_area_A2": 35.8, "the_boundary's_plane_is": "no mirror or glide plane", "disturbed_atoms_per_nm2": 33.5, "net_bonds_missing_per_nm2": 5.6, "shortest_distances_A": {"bicrystal": {"Si–Si": 2.27, "Si–Ti": 2.44, "Ti–Ti": 3.12}, "bulk": {"Si–Si": 2.52, "Si–Ti": 2.55, "Ti–Ti": 3.19}}}, "structure_at_2.79_guests_per_nm2": {"guest's_place_among_the_atoms_between_counted_from_0": 27, "repeat_in_the_plane_A": [[4.7576, 0.0, 0.0], [-1.1574, 7.5218, 0.0]], "lower_crystal": {"fills_the_heights_below_A": 4.005, "vectors_A": [[-4.7576, 0.0, 0.0], [1.1574, -7.5218, 0.0], [-2.3574, 3.4055, 2.3408]], "atoms_A": [["Ti", 4.755, 3.458, 8.979], ["Ti", 5.934, 2.962, 6.053], ["Si", 8.268, 1.913, 2.747], ["Si", 5.956, 3.019, 3.508], ["Si", 8.335, 1.813, 5.263], ["Si", 3.532, 4.111, 6.843]]}, "atoms_between_A": [["Ti", 3.556, 4.169, 4.295], ["Si", 1.132, 0.704, 4.5], ["Si", 1.154, 5.317, 5.087], ["Si", 3.575, 1.81, 5.253], ["Si", 3.601, 6.425, 5.846], ["Ti", 1.178, 2.962, 6.05], ["Ti", 2.358, 0.047, 6.634], ["Si", 3.536, 4.11, 6.844], ["Si", -0.046, 1.196, 7.42], ["Si", 1.226, 5.211, 7.608], ["Si", 2.405, 2.31, 8.171], ["Ti", 3.579, 6.366, 8.389], ["Ti", 0.002, 3.451, 8.99], ["Si", 2.331, 0.008, 9.176], ["Si", 2.359, 4.615, 9.793], ["Si", 0.031, 1.081, 9.938], ["Si", 0.055, 5.723, 10.507], ["Ti", 2.362, 2.266, 10.705], ["Ti", 2.389, 6.826, 11.328], ["Si", -0.011, 3.454, 11.556], ["Si", 1.19, 0.473, 12.134], ["Si", 2.551, 4.398, 12.43], ["Si", 3.708, 1.538, 12.625], ["Ti", 0.054, 5.639, 13.044], ["Si", 2.514, 6.58, 13.751], ["Ti", 1.162, 2.655, 13.777], ["Si", 3.403, 1.488, 14.88], ["P", 1.099, 4.815, 15.043], ["Si", 1.093, 0.378, 15.191], ["Ti", 3.454, 3.93, 15.552], ["Ti", 2.344, 6.717, 16.204], ["Si", 1.105, 2.609, 16.405], ["Si", -0.074, 5.568, 17.032], ["Si", 3.427, 1.551, 17.278], ["Si", 2.292, 4.388, 17.793], ["Ti", 1.075, 0.413, 17.91], ["Ti", -0.069, 3.32, 18.56], ["Si", 2.338, 6.755, 18.748], ["Si", 2.284, 2.159, 19.377], ["Si", -0.118, 5.665, 19.543], ["Si", -0.134, 1.05, 20.094], ["Ti", 2.281, 4.525, 20.315], ["Ti", 1.112, 7.426, 20.889], ["Si", -0.071, 3.363, 21.101], ["Si", 3.508, 6.279, 21.689], ["Si", 2.238, 2.258, 21.873], ["Si", 1.058, 5.169, 22.445], ["Ti", -0.119, 1.113, 22.641], ["Ti", 3.461, 4.024, 23.232], ["Si", 1.126, 7.487, 23.438], ["Si", 1.099, 2.872, 24.03], ["Si", 3.436, 6.382, 24.2]], "upper_crystal": {"fills_the_heights_above_A": 24.491, "vectors_A": [[4.7576, 0.0, 0.0], [-1.1574, 7.5218, 0.0], [2.3574, -3.4055, 2.3408]], "atoms_A": [["Ti", -1.298, 4.022, 23.233], ["Ti", -2.477, 4.518, 20.307], ["Si", -4.812, 5.568, 17.001], ["Si", -2.5, 4.461, 17.761], ["Si", -4.878, 5.668, 19.517], ["Si", -0.076, 3.369, 21.097]]}}, "run_times": ["r²SCAN relaxation between two leads, in our DFT code (88 atoms): 13 s on one H200.", "r²SCAN relaxation of a bicrystal and its third vector, in our DFT code (144 atoms): 12 s on one H100.", "r²SCAN relaxation of a bicrystal and its third vector, in our DFT code (144 atoms): 223 s on 32 vCPUs (AMD EPYC 9755).", "r²SCAN relaxation between two leads, in our DFT code, 2 runs (88 to 176 atoms): 11 to 16 s each on one H100.", "r²SCAN transmission in our DFT code, 2 runs (128 to 256 atoms): 92 to 197 s each on one H100.", "PBEsol transmission in our DFT code, 2 runs (128 to 256 atoms): 96 to 171 s each on one H100.", "LAK transmission in our DFT code, 2 runs (128 to 256 atoms): 124 to 269 s each on one H100.", "r²SCAN transmission in our DFT code (128 atoms): 2,066 s on 32 vCPUs (AMD EPYC 9755).", "PBEsol transmission in our DFT code (128 atoms): 1,454 s on 32 vCPUs (AMD EPYC 9755).", "LAK transmission in our DFT code (128 atoms): 3,132 s on 32 vCPUs (Intel Xeon).", "r²SCAN relaxation of a bicrystal and its third vector, in our DFT code, 2 runs (72 atoms): 75 to 132 s each on 16 vCPUs (Intel Xeon, Intel Xeon 6975P-C)."]}